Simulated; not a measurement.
{"subject": "A step of wet etching: the Si–O bond of Si(OH)F₂–OSiH₃, attacked in water by water, with no further water molecules", "context": "The cluster is a free molecule that stands for one site of SiO₂, with no lattice to hold it. The etchant is met in rinses and every aqueous bath. Clusters and etchants are crossed systematically, so this needn't be a workable etch, and one step's rate isn't a film's etch rate.", "cluster_smiles": "O[Si:1](F)(F)[O:2][SiH3]", "etchant_smiles": "[OH2:3]", "numbered_atoms": "1 is the centre, 2 leaves it, and 3 or an atom like it attacks. Protons on N, O, S and halogens are free to move, so the names are of the starting forms.", "total_charge": 0, "method": {"search": "A learned potential (OrbMol-v2), with a correction for the solvent that we fitted to DFT, searched at random for the complexes, intermediates and saddles, with protons passing directly or by way of the other molecules. It kept only paths on which the named etchant breaks the named bond, though a water may bind the centre too, and which leave the cluster's other bonds whole. So an attack by another of the molecules, on another bond or on a capping group may be faster. Most of that search ran on a quicker network that we taught to copy the potential, which then refined the lowest. All structures are closed shells, so no path by way of radicals, or of the solid's own electrons and holes, was searched.", "structures_and_vibrations": "B3LYP-D4 in PySCF, in a C-PCM continuum of water with SMD's radii (but at least 2 Å for metals), then converged the lowest candidates, followed each saddle downhill to both its ends by relaxations in short steps, and gave the vibrations, by differences of its forces. Its basis is def2-SVP on H to F, and def2-TZVP on heavier atoms without the main groups' f functions, with diffuse functions on N, chalcogens and halogens. Every structure, vibration and energy here is from DFT or beyond. ", "energies": "Final energies are single points by PySCF, in the def2-TZVPD basis with density fitting, in SMD's continuum of water at 25 °C, with SMD18's radii for Br and I and at least 2 Å for each metal. Elements past Kr have def2's scalar-relativistic core potentials, and there is no other relativity, no spin–orbit coupling and no counterpoise correction. The second continuum is C-PCM, with 1.2 times the van der Waals radii (1.32 Å for H, and at least 2.4 Å for metals) and no surface tensions. The values in a vacuum are on the same structures. There most ions with two or more negative charges don't bind their last electrons, which only the basis holds in. CCSD(T) is a composite estimate of its basis limit in a vacuum, with ωB97M-V's solvation energy added: Hartree–Fock in quadruple zeta, MP2's correlation extrapolated from triple and quadruple zeta (both by PySCF), and Psi4's DLPNO-CCSD(T) less its local MP2 in triple zeta, with its normal cut-offs, but for a tight one on pairs and looser ones on triples. The bases are jun-cc-pV(n+d)Z for H, B to F and Al to Cl, cc-pwCVnZ for the d block, and aug-cc-pwCVnZ less its highest diffuse shell for the heavier p block, with core potentials from Cu on. The d block's outer cores and the heavier p block's d shells are correlated, and other cores are frozen. On 14 small reactions of ours, the local approximation was 0.014 eV (0.6% of their mean size) from canonical CCSD(T) on average, and at most 0.04 eV (3%), and bound every complex a little too weakly.", "charges_and_bond_orders": "Charges, Wiberg's bond orders (both in intrinsic atomic orbitals) and frontier levels are ωB97M-V's in SMD. Atoms are numbered by their lines in that point's own structure, and angles are in degrees.", "free_energies": "A free energy adds to each method's energy the zero-point and thermal terms of a rigid rotor and harmonic oscillator, with Grimme's free-rotor entropy for soft modes, at 1 mol/L. Each state is the lowest arrangement that was found for it, with no symmetry number or entropy of conformers, so values are for one bond. Changes of conformer and of hydrogen bonds, the moves of protons away from an intermediate's centre or within the reactants' and products' complexes, and a metal's uptake of water are all taken to be fast.", "barriers_and_rates": "The barrier is the largest rise in free energy along the path, from the separate reactants, their complex, or any intermediate that is reached before that rise's top. B3LYP-D4, with estimated thermal terms, judges which minima off the path are so reached. But where such a minimum seemed deep enough to raise the barrier, and its way in lay within about 30 kJ/mol of that top, ωB97M-V at 25 °C settles it for all methods. Every method's barrier is along the path that is lowest by ωB97M-V, which needn't be its own lowest. Rates are Eyring's, with no tunnelling or recrossing. The continuum is that of pure water at 25 °C at every temperature, which is a rough stand-in for a hot or concentrated bath, and its own entropy is counted in the energy. Bringing molecules together costs a gas's entropy here, so a barrier from the separate reactants probably grows too fast with temperature, by roughly 15 kJ/mol in 100 K, and these rates give no reliable activation energy."}, "known_errors": "These calculations missed their check against measurements, in every method. On 31 measured rates of molecules in water, ωB97M-V's barriers are 13 kJ/mol (17%) off on average, which is over a hundredfold in rate. It orders 49 of 53 clearly different pairs of molecules' rates rightly, but its differences are about as far off as the measured ones are large. Against 19 etch rates of Si, Ge and their compounds, each taken as one site's barrier, it's 27 kJ/mol (30%) off, and orders only 16 of 21 clear pairs rightly, so it doesn't predict selectivities. Its 22 activation energies are 30 kJ/mol (51%) too low on average. No molecule tested an oxidation, fluoride's attack on Si, or any bond of Si or Ge but Si–O, and nothing tested HfO₂, ZrO₂, a low-k film or any III–V compound but AlN. For Si–O bonds, ωB97M-V's barriers are 13 kJ/mol (19%) too high on average for four methylsiloxanes with H₃O⁺ and OH⁻, but 30 (30%) too low against six etch rates of silica. In our own tests, three new searches in place of the one, with an earlier and less thorough way of following them up, moved 102 barriers by 4 kJ/mol (6%) on average, 13 of them by over 10, and by at most 26. Converging and vibrating the structures again in a triple-zeta basis on every atom moved 21 smaller cases' barriers by 1.2 kJ/mol (1.4%) on average, and by at most 4. The forces leave out the grid's response. Adding it, on a finer grid, moved 34 structures' free energies by 0.3 kJ/mol on average (0.4% of a typical barrier), and by at most 3.", "separate_reactants": {"about": "The zero of every level is the cluster alone at 1 mol/L, and the etchant together with its waters at 55.3 mol/L, each in the continuum.", "cluster": {"centre": "Si2", "centre's_charge": 2.09, "centre's_neighbours": [{"atoms": "Si2–O5", "group": "O(Si), which leaves", "length_ang": 1.585, "bond_order": 0.78, "charge": -1.02, "hydrogen_bonds_accepted": 0}, {"atoms": "Si2–O1", "group": "OH", "length_ang": 1.609, "bond_order": 0.79, "charge": -0.91, "hydrogen_bonds_accepted": 0, "angle_from_the_leaving_atom": 111}, {"atoms": "Si2–F3", "group": "F", "length_ang": 1.598, "bond_order": 0.64, "charge": -0.58, "hydrogen_bonds_accepted": 0, "angle_from_the_leaving_atom": 110}, {"atoms": "Si2–F4", "group": "F", "length_ang": 1.598, "bond_order": 0.64, "charge": -0.58, "hydrogen_bonds_accepted": 0, "angle_from_the_leaving_atom": 110}], "highest_filled_eV": -11.554, "lowest_empty_eV": 0.622, "imaginary_modes_counted_as_real_per_cm": ["61i"]}, "etchant_with_its_waters": {"molecules": "H₂O", "highest_filled_eV": -11.678}}, "mechanism": "associative: the centre takes a new group, and the bond breaks afterwards", "lowest_path_found": [{"point": "the reactants' complex", "molecules": "Si₂H₄O₂F₂ + H₂O", "free_energy_at_25_C_kJ_per_mol": {"ωB97M-V": 2.7, "PBE0-D3(BJ)": -1.5, "r²SCAN-D4": -1.4, "LC-ωPBE-D3(BJ)": 3.1, "CCSD(T)": 4.1, "ωB97M-V in C-PCM": 3.4}, "energy_without_thermal_terms_by_ωB97M-V_kJ_per_mol": -24.9, "centre": "Si2", "centre's_charge": 2.07, "centre's_neighbours": [{"atoms": "Si2–O5", "group": "O(Si), which leaves", "length_ang": 1.595, "bond_order": 0.76, "charge": -1.02, "hydrogen_bonds_accepted": 0}, {"atoms": "Si2–O1", "group": "OH", "length_ang": 1.598, "bond_order": 0.83, "charge": -0.94, "hydrogen_bonds_accepted": 0, "angle_from_the_leaving_atom": 116}, {"atoms": "Si2–F3", "group": "F", "length_ang": 1.602, "bond_order": 0.63, "charge": -0.58, "hydrogen_bonds_accepted": 0, "angle_from_the_leaving_atom": 108}, {"atoms": "Si2–F4", "group": "F", "length_ang": 1.598, "bond_order": 0.64, "charge": -0.58, "hydrogen_bonds_accepted": 0, "angle_from_the_leaving_atom": 110}]}, {"point": "saddle 1", "what": "Between the two ends of its descents, Si2–O7 forms.", "unstable_mode_per_cm": "133i", "that_mode_mostly_changes": ["Si2–O7"], "free_energy_at_25_C_kJ_per_mol": {"ωB97M-V": 30.3, "PBE0-D3(BJ)": 34.6, "r²SCAN-D4": 29.8, "LC-ωPBE-D3(BJ)": 35.3, "CCSD(T)": 36.2, "ωB97M-V in C-PCM": 30.6}, "energy_without_thermal_terms_by_ωB97M-V_kJ_per_mol": -3.7, "centre": "Si2", "centre's_charge": 2.02, "centre's_neighbours": [{"atoms": "Si2–O5", "group": "O(Si), which leaves", "length_ang": 1.612, "bond_order": 0.74, "charge": -1.02, "hydrogen_bonds_accepted": 0}, {"atoms": "Si2–O1", "group": "OH", "length_ang": 1.628, "bond_order": 0.77, "charge": -0.91, "hydrogen_bonds_accepted": 0, "angle_from_the_leaving_atom": 121}, {"atoms": "Si2–F3", "group": "F", "length_ang": 1.606, "bond_order": 0.63, "charge": -0.58, "hydrogen_bonds_accepted": 0, "angle_from_the_leaving_atom": 114}, {"atoms": "Si2–F4", "group": "F", "length_ang": 1.638, "bond_order": 0.58, "charge": -0.6, "hydrogen_bonds_accepted": 0, "angle_from_the_leaving_atom": 101}, {"atoms": "Si2–O7", "group": "OH₂", "length_ang": 2.31, "bond_order": 0.2, "charge": -0.72, "hydrogen_bonds_accepted": 0, "angle_from_the_leaving_atom": 80}]}, {"point": "intermediate 1", "what": "an adduct", "molecules": "Si₂H₆O₃F₂", "free_energy_at_25_C_kJ_per_mol": {"ωB97M-V": 28.9, "PBE0-D3(BJ)": 32.9, "r²SCAN-D4": 27.8, "LC-ωPBE-D3(BJ)": 32.1, "CCSD(T)": 35.5, "ωB97M-V in C-PCM": 31.6}, "energy_without_thermal_terms_by_ωB97M-V_kJ_per_mol": -10.5, "centre": "Si2", "centre's_charge": 2.0, "centre's_neighbours": [{"atoms": "Si2–O5", "group": "O(Si), which leaves", "length_ang": 1.629, "bond_order": 0.71, "charge": -1.03, "hydrogen_bonds_accepted": 0}, {"atoms": "Si2–O1", "group": "OH₂", "length_ang": 2.013, "bond_order": 0.32, "charge": -0.68, "hydrogen_bonds_accepted": 0, "angle_from_the_leaving_atom": 84}, {"atoms": "Si2–F3", "group": "F", "length_ang": 1.621, "bond_order": 0.61, "charge": -0.59, "hydrogen_bonds_accepted": 0, "angle_from_the_leaving_atom": 115}, {"atoms": "Si2–F4", "group": "F", "length_ang": 1.667, "bond_order": 0.55, "charge": -0.62, "hydrogen_bonds_accepted": 0, "angle_from_the_leaving_atom": 97}, {"atoms": "Si2–O7", "group": "OH", "length_ang": 1.641, "bond_order": 0.75, "charge": -0.91, "hydrogen_bonds_accepted": 0, "angle_from_the_leaving_atom": 124}]}, {"point": "saddle 2", "what": "Between the two ends of its descents, Si2–O5 breaks and H12 moves from O7 to O5.", "unstable_mode_per_cm": "1373i", "that_mode_mostly_changes": ["O5–H12", "O7–H12"], "free_energy_at_25_C_kJ_per_mol": {"ωB97M-V": 120.7, "PBE0-D3(BJ)": 116.5, "r²SCAN-D4": 111.1, "LC-ωPBE-D3(BJ)": 118.7, "CCSD(T)": 131.5, "ωB97M-V in C-PCM": 121.3}, "energy_without_thermal_terms_by_ωB97M-V_kJ_per_mol": 91.9, "centre": "Si2", "centre's_charge": 2.01, "centre's_neighbours": [{"atoms": "Si2–O5", "group": "O(Si), which leaves", "length_ang": 1.868, "bond_order": 0.42, "charge": -0.96, "hydrogen_bonds_accepted": 0}, {"atoms": "Si2–O1", "group": "OH", "length_ang": 1.636, "bond_order": 0.77, "charge": -0.9, "hydrogen_bonds_accepted": 0, "angle_from_the_leaving_atom": 94}, {"atoms": "Si2–F3", "group": "F", "length_ang": 1.62, "bond_order": 0.61, "charge": -0.58, "hydrogen_bonds_accepted": 0, "angle_from_the_leaving_atom": 91}, {"atoms": "Si2–F4", "group": "F", "length_ang": 1.647, "bond_order": 0.57, "charge": -0.62, "hydrogen_bonds_accepted": 0, "angle_from_the_leaving_atom": 166}, {"atoms": "Si2–O7", "group": "OH₂", "length_ang": 1.74, "bond_order": 0.55, "charge": -0.78, "hydrogen_bonds_accepted": 0, "angle_from_the_leaving_atom": 74}], "other_changing_bonds": [{"atoms": "O5–H12", "length_ang": 1.252, "bond_order": 0.36}, {"atoms": "O7–H12", "length_ang": 1.192, "bond_order": 0.42}]}, {"point": "the products' complex", "molecules": "SiH₂O₂F₂ + SiH₄O", "free_energy_at_25_C_kJ_per_mol": {"ωB97M-V": 21.7, "PBE0-D3(BJ)": 18.7, "r²SCAN-D4": 17.9, "LC-ωPBE-D3(BJ)": 22.9, "CCSD(T)": 24.6, "ωB97M-V in C-PCM": 20.9}, "energy_without_thermal_terms_by_ωB97M-V_kJ_per_mol": -3.6, "centre": "Si2", "centre's_charge": 2.08, "centre's_neighbours": [{"atoms": "Si2–O5", "group": "OH(Si), which leaves", "length_ang": 3.639, "bond_order": 0, "charge": -0.87, "hydrogen_bonds_accepted": 1}, {"atoms": "Si2–O1", "group": "OH", "length_ang": 1.598, "bond_order": 0.82, "charge": -0.93, "hydrogen_bonds_accepted": 0}, {"atoms": "Si2–F3", "group": "F", "length_ang": 1.602, "bond_order": 0.63, "charge": -0.58, "hydrogen_bonds_accepted": 0}, {"atoms": "Si2–F4", "group": "F", "length_ang": 1.599, "bond_order": 0.64, "charge": -0.58, "hydrogen_bonds_accepted": 0}, {"atoms": "Si2–O7", "group": "OH", "length_ang": 1.612, "bond_order": 0.79, "charge": -0.91, "hydrogen_bonds_accepted": 0}], "imaginary_modes_counted_as_real_per_cm": ["14i"]}], "barrier": {"at_25_C_kJ_per_mol": {"ωB97M-V": 120.7, "PBE0-D3(BJ)": 117.9, "r²SCAN-D4": 112.5, "LC-ωPBE-D3(BJ)": 118.7, "CCSD(T)": 131.5, "ωB97M-V in C-PCM": 121.3}, "range_over_the_methods_kJ_per_mol": 19.0, "that_range_as_percent_of_ωB97M-V's_barrier": 16, "by_ωB97M-V_it_runs": "from the separate reactants to saddle 2", "its_parts_by_ωB97M-V_kJ_per_mol": {"energy_in_a_vacuum": 100.3, "the_continuum": -8.4, "zero_point_energy": 1.2, "thermal_enthalpy": -4.6, "minus_T_times_entropy": 32.2}, "the_same_rise_by_the_structures'_B3LYP-D4_kJ_per_mol": 128.6}, "rates": [{"celsius": 25, "barrier_by_ωB97M-V_kJ_per_mol": 120.7, "log10_of_the_rate_per_second_in_pure_water": {"ωB97M-V": -8.4, "PBE0-D3(BJ)": -7.9, "r²SCAN-D4": -6.9, "LC-ωPBE-D3(BJ)": -8.0, "CCSD(T)": -10.2, "ωB97M-V in C-PCM": -8.5}}, {"celsius": 80, "barrier_by_ωB97M-V_kJ_per_mol": 126.5, "log10_of_the_rate_per_second_in_pure_water": {"ωB97M-V": -5.8, "PBE0-D3(BJ)": -5.2, "r²SCAN-D4": -4.4, "LC-ωPBE-D3(BJ)": -5.5, "CCSD(T)": -7.4, "ωB97M-V in C-PCM": -5.9}}, {"celsius": 160, "barrier_by_ωB97M-V_kJ_per_mol": 134.8, "log10_of_the_rate_per_second_in_pure_water": {"ωB97M-V": -3.3, "PBE0-D3(BJ)": -2.8, "r²SCAN-D4": -2.1, "LC-ωPBE-D3(BJ)": -3.1, "CCSD(T)": -4.6, "ωB97M-V in C-PCM": -3.4}}], "another_path": {"mechanism": "associative: the centre takes a new group, and the bond breaks afterwards", "points": ["the reactants' complex", "saddle 1", "intermediate 1", {"point": "saddle 3", "what": "Between the two ends of its descents, H13 moves from O7 to O5.", "unstable_mode_per_cm": "1394i", "that_mode_mostly_changes": ["O5–H13", "O7–H13"], "free_energy_at_25_C_kJ_per_mol": {"ωB97M-V": 121.1, "PBE0-D3(BJ)": 117.5, "r²SCAN-D4": 112.1, "LC-ωPBE-D3(BJ)": 119.2, "CCSD(T)": 132.2, "ωB97M-V in C-PCM": 120.5}, "energy_without_thermal_terms_by_ωB97M-V_kJ_per_mol": 92.3, "centre": "Si2", "centre's_charge": 2.02, "centre's_neighbours": [{"atoms": "Si2–O5", "group": "O(Si), which leaves", "length_ang": 1.835, "bond_order": 0.43, "charge": -0.95, "hydrogen_bonds_accepted": 0}, {"atoms": "Si2–O1", "group": "OH", "length_ang": 1.642, "bond_order": 0.75, "charge": -0.9, "hydrogen_bonds_accepted": 0, "angle_from_the_leaving_atom": 91}, {"atoms": "Si2–F3", "group": "F", "length_ang": 1.658, "bond_order": 0.56, "charge": -0.62, "hydrogen_bonds_accepted": 0, "angle_from_the_leaving_atom": 166}, {"atoms": "Si2–F4", "group": "F", "length_ang": 1.617, "bond_order": 0.61, "charge": -0.59, "hydrogen_bonds_accepted": 0, "angle_from_the_leaving_atom": 92}, {"atoms": "Si2–O7", "group": "OH₂", "length_ang": 1.743, "bond_order": 0.55, "charge": -0.78, "hydrogen_bonds_accepted": 0, "angle_from_the_leaving_atom": 74}], "other_changing_bonds": [{"atoms": "O5–H13", "length_ang": 1.246, "bond_order": 0.37}, {"atoms": "O7–H13", "length_ang": 1.2, "bond_order": 0.41}]}, {"point": "intermediate 2", "what": "an adduct", "molecules": "Si₂H₆O₃F₂", "free_energy_at_25_C_kJ_per_mol": {"ωB97M-V": 48.0, "PBE0-D3(BJ)": 52.7, "r²SCAN-D4": 49.2, "LC-ωPBE-D3(BJ)": 50.8, "CCSD(T)": 55.8, "ωB97M-V in C-PCM": 48.5}, "energy_without_thermal_terms_by_ωB97M-V_kJ_per_mol": 8.8, "centre": "Si2", "centre's_charge": 2.0, "centre's_neighbours": [{"atoms": "Si2–O5", "group": "OH(Si), which leaves", "length_ang": 1.986, "bond_order": 0.32, "charge": -0.82, "hydrogen_bonds_accepted": 0}, {"atoms": "Si2–O1", "group": "OH", "length_ang": 1.645, "bond_order": 0.72, "charge": -0.9, "hydrogen_bonds_accepted": 0, "angle_from_the_leaving_atom": 81}, {"atoms": "Si2–F3", "group": "F", "length_ang": 1.664, "bond_order": 0.56, "charge": -0.62, "hydrogen_bonds_accepted": 0, "angle_from_the_leaving_atom": 178}, {"atoms": "Si2–F4", "group": "F", "length_ang": 1.621, "bond_order": 0.6, "charge": -0.59, "hydrogen_bonds_accepted": 0, "angle_from_the_leaving_atom": 85}, {"atoms": "Si2–O7", "group": "OH", "length_ang": 1.644, "bond_order": 0.74, "charge": -0.92, "hydrogen_bonds_accepted": 0, "angle_from_the_leaving_atom": 85}]}, {"point": "saddle 4", "what": "Between the two ends of its descents, Si2–O5 breaks.", "unstable_mode_per_cm": "20i", "that_mode_mostly_changes": ["Si2–O5"], "free_energy_at_25_C_kJ_per_mol": {"ωB97M-V": 46.1, "PBE0-D3(BJ)": 51.1, "r²SCAN-D4": 46.3, "LC-ωPBE-D3(BJ)": 51.7, "CCSD(T)": 53.3, "ωB97M-V in C-PCM": 45.3}, "energy_without_thermal_terms_by_ωB97M-V_kJ_per_mol": 14.4, "note": "By ωB97M-V, with the thermal terms, it lies under a neighbouring minimum, and so is no barrier from that side.", "centre": "Si2", "centre's_charge": 2.04, "centre's_neighbours": [{"atoms": "Si2–O5", "group": "OH(Si), which leaves", "length_ang": 2.388, "bond_order": 0.16, "charge": -0.86, "hydrogen_bonds_accepted": 0}, {"atoms": "Si2–O1", "group": "OH", "length_ang": 1.625, "bond_order": 0.77, "charge": -0.91, "hydrogen_bonds_accepted": 0, "angle_from_the_leaving_atom": 79}, {"atoms": "Si2–F3", "group": "F", "length_ang": 1.628, "bond_order": 0.6, "charge": -0.6, "hydrogen_bonds_accepted": 0, "angle_from_the_leaving_atom": 178}, {"atoms": "Si2–F4", "group": "F", "length_ang": 1.602, "bond_order": 0.63, "charge": -0.58, "hydrogen_bonds_accepted": 0, "angle_from_the_leaving_atom": 79}, {"atoms": "Si2–O7", "group": "OH", "length_ang": 1.625, "bond_order": 0.76, "charge": -0.9, "hydrogen_bonds_accepted": 0, "angle_from_the_leaving_atom": 76}], "other_imaginary_modes_counted_as_real_per_cm": ["80i"]}, "the products' complex"], "barrier_at_25_C_kJ_per_mol": {"ωB97M-V": 121.1, "PBE0-D3(BJ)": 118.9, "r²SCAN-D4": 113.5, "LC-ωPBE-D3(BJ)": 119.2, "CCSD(T)": 132.2, "ωB97M-V in C-PCM": 120.5}}, "net_reaction": {"about": "That bond's reaction with the neutral reagent, between separate molecules in the continuum with no explicit water, each at 1 mol/L but for water, which is pure. Against eight measured equilibria, ωB97M-V's net reactions are 28 kJ/mol (109%) too favourable for the four in which HF replaces a borate's OH, and 6 (47%) off on average for the rest.", "smiles": "O + O[Si](F)(F)O[SiH3] >> O[SiH3] + O[Si](O)(F)F", "free_energy_at_25_C_kJ_per_mol": {"ωB97M-V": 1.2, "PBE0-D3(BJ)": 1.5, "r²SCAN-D4": 0.1, "LC-ωPBE-D3(BJ)": 3.1, "CCSD(T)": 3.9, "ωB97M-V in C-PCM": 1.9}, "energy_without_thermal_terms_by_ωB97M-V_kJ_per_mol": 16.8}, "other_saddles_or_held_points": {"about": "These are the structures' own B3LYP-D4 energies, with no thermal terms, above the reactants' complex. None is on the paths above.", "list": [{"between": ["the reactants' complex", "intermediate 2"], "is_a_saddle": true, "energy_kJ_per_mol": 127.5, "changing_bonds_ang": ["Si–O 1.82", "O–H 1.14", "O–H 1.33"]}]}, "starts_in_the_search": 15015, "doubts": ["Some of these results are doubtful; see the notes after them."], "series": ["Si–OSiH₃, with OH or F on the centre, in which what changes is the number of F groups on the centre", "Si(OH)F₂–OSiH₃ with each etchant"], "structures_ang": {"the separate cluster": ["O -1.799 0.250 1.042", "Si -0.204 0.268 1.256", "F 0.288 1.692 1.790", "F 0.234 -0.749 2.408", "O 0.548 -0.094 -0.092", "Si 0.784 -0.392 -1.704", "H -2.414 0.453 1.764", "H -0.520 -0.711 -2.328", "H 1.712 -1.537 -1.819", "H 1.371 0.819 -2.318"], "the reactants' complex": ["O -1.238 -1.489 0.069", "Si -1.679 -0.013 -0.352", "F -2.076 0.053 -1.903", "F -3.048 0.316 0.404", "O -0.621 1.147 -0.070", "Si 0.769 1.841 0.498", "O 1.267 -2.257 -0.030", "H -0.278 -1.785 0.013", "H 0.437 2.641 1.698", "H 1.736 0.773 0.841", "H 1.314 2.708 -0.569", "H 1.584 -2.372 -0.941", "H 1.834 -1.561 0.342"], "saddle 1": ["O 2.177 -0.018 0.373", "Si 0.784 0.494 -0.298", "F 0.598 2.086 -0.400", "F 1.076 0.205 -1.884", "O -0.587 -0.322 -0.072", "Si -1.716 -1.289 -0.801", "O 0.415 0.960 1.933", "H 2.848 -0.347 -0.247", "H -2.398 -0.533 -1.877", "H -1.055 -2.487 -1.368", "H -2.689 -1.686 0.240", "H -0.473 1.320 2.089", "H 1.022 1.617 2.312"], "intermediate 1": ["O 1.557 1.298 -0.608", "Si 0.509 -0.420 -0.592", "F 1.901 -1.120 -0.144", "F -0.341 -1.854 -0.607", "O -0.331 0.300 0.604", "Si -1.626 -0.026 1.580", "O 0.314 -0.063 -2.183", "H 1.905 1.581 0.255", "H -1.350 -1.216 2.420", "H -2.837 -0.263 0.760", "H -1.827 1.161 2.441", "H 2.301 1.349 -1.234", "H -0.174 -0.727 -2.692"], "saddle 2": ["O -0.642 -0.905 -1.867", "Si -0.986 -0.756 -0.274", "F -0.270 -1.781 0.755", "F -2.388 -1.615 -0.363", "O 0.342 0.523 0.024", "Si 1.903 0.551 0.608", "O -1.781 0.618 0.440", "H 0.130 -0.417 -2.191", "H 2.472 1.882 0.303", "H 2.668 -0.514 -0.080", "H 1.909 0.321 2.072", "H -0.702 1.121 0.372", "H -2.655 0.970 0.201"], "the products' complex": ["O 1.068 0.528 1.418", "Si -0.236 -0.152 2.044", "F -0.117 -1.749 2.099", "F -0.307 0.272 3.583", "O 1.103 0.743 -1.219", "Si 0.181 -0.275 -2.176", "O -1.570 0.270 1.244", "H 1.142 0.646 0.430", "H -0.133 -1.416 -1.291", "H -1.056 0.410 -2.619", "H 0.960 -0.718 -3.356", "H -2.422 -0.167 1.406", "H 1.385 1.606 -1.563"], "saddle 3": ["O -0.465 1.500 0.683", "Si -1.043 -0.034 0.574", "F -2.167 0.090 1.786", "F -2.129 -0.332 -0.586", "O 0.358 -0.510 -0.512", "Si 1.407 0.251 -1.559", "O -0.350 -1.466 1.286", "H -0.952 2.100 1.268", "H 0.620 1.152 -2.429", "H 2.421 1.022 -0.804", "H 2.071 -0.801 -2.361", "H -0.237 -1.640 2.236", "H 0.467 -1.333 0.417"], "intermediate 2": ["O -0.414 1.330 0.432", "Si -1.007 -0.173 0.741", "F -2.165 0.294 1.842", "F -2.080 -0.787 -0.308", "O 0.358 -0.664 -0.614", "Si 1.431 0.382 -1.440", "O -0.246 -1.274 1.694", "H -0.817 2.069 0.912", "H 0.651 1.342 -2.241", "H 2.316 1.042 -0.465", "H 2.199 -0.532 -2.314", "H -0.656 -1.412 2.562", "H 0.432 -1.616 -0.802"], "saddle 4": ["O 1.653 -0.238 1.283", "Si 0.531 0.914 1.044", "F 1.222 2.240 1.686", "F -0.740 0.786 2.012", "O -0.571 -0.986 0.104", "Si -1.059 -1.116 -1.495", "O 0.176 1.386 -0.470", "H 2.448 0.026 1.773", "H 0.094 -0.944 -2.407", "H -2.085 -0.086 -1.754", "H -1.635 -2.470 -1.672", "H -0.467 -1.797 0.626", "H 0.433 2.285 -0.731"]}, "notes_on_the_results": {"doubts": ["For saddle 4: the surface is so flat that the vibrations don't confirm it as a saddle."]}, "run_times": ["search by a learned potential (OrbMol-v2) plus a model of solvation (13 atoms): 907 s on 16 vCPUs (AMD EPYC).", "convergence of saddles, with the descents to their ends, by B3LYP-D4 in C-PCM water, in PySCF, 6 runs (13 atoms): 132 to 428 s each on 4 vCPUs (AMD EPYC).", "relaxation of the lowest candidates by B3LYP-D4 in C-PCM water, in PySCF, 8 runs (3 to 13 atoms): 17 to 319 s each on 4 vCPUs (AMD EPYC).", "vibrations by B3LYP-D4 in C-PCM water, in PySCF, 8 runs (13 atoms): 98 to 159 s each on 16 vCPUs (AMD EPYC, Intel Xeon).", "def2-TZVPD single points in PySCF, in four functionals in SMD water, and in ωB97M-V also in C-PCM and a vacuum, 13 runs (3 to 13 atoms): 18 to 291 s each on 4 vCPUs (AMD EPYC, Intel Xeon).", "search by a learned potential (OrbMol-v2) plus a model of solvation, 4 runs (3 to 10 atoms): 10 to 237 s each on 4 vCPUs (AMD EPYC, Intel Xeon).", "vibrations by B3LYP-D4 in C-PCM water, in PySCF, 4 runs (3 to 10 atoms): 7 to 150 s each on 4 vCPUs (AMD EPYC, Intel Xeon)."]}